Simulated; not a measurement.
{"formula": "BeCdSn2As4", "space_group": "I-4", "property": "quasiparticle band gap", "method": {"name": "G₀W₀ from r²SCAN, without phonons or spin–orbit coupling, but for the values that name the coupling", "program": "dft", "known_error": "In our tests on 16 semiconductors with heavy atoms, none an oxide, G₀W₀ from r²SCAN missed the measured band gap by 0.2 eV on average without spin–orbit coupling, and by 0.13 with it."}, "notes": ["For the gap with spin–orbit coupling, each band edge is moved as the coupling moves it in r²SCAN.", "The DFT code gives the quasiparticle levels, and our own scripts extrapolate them in plane waves and k-points and interpolate them onto a denser mesh of k-points."], "values": {"band_gap_eV": 0.85, "gap_type": "direct", "valence_top_at": "Γ", "conduction_bottom_at": "Γ", "least_direct_gap_eV": 0.85, "numerical_error_eV": 0.06, "quasiparticle_weight_at_valence_top": 0.75, "quasiparticle_weight_at_conduction_bottom": 0.76, "gap_between_the_same_states_in_r²SCAN_eV": 0.51, "gap_between_the_same_states_with_bare_exchange_eV": 5.2, "band_gap_with_spin_orbit_eV": 0.75, "least_direct_gap_with_spin_orbit_eV": 0.75}, "structure": {"cell": {"a": 5.817, "c": 11.733}, "sites": [["Be", "2a", 0, 0, 0], ["Cd", "2c", 0, 0.5, 0.25], ["Sn", "2b", 0, 0, 0.5], ["Sn", "2d", 0, 0.5, 0.75], ["As", "8g", 0.2238, 0.2248, 0.8854]], "relaxed_in": "r²SCAN+rVV10", "starting_structure": "a calculated one from the Open Quantum Materials Database"}, "ground_state": {"method": "r²SCAN+rVV10", "program": "dft", "energy_above_hull_meV_per_atom": 22, "band_gap_eV": 0.49, "band_gap_with_spin_orbit_eV": 0.39, "magnetic_order": "none"}, "notes_on_the_results": {"notes": ["G₀W₀ starts from r²SCAN without rVV10, whose gap on this structure is 0.51 eV.", "On 64 k-points, with the screening and the empty bands cut off at 100 eV, G₀W₀'s gap is an unconverged 0.83 eV. Extrapolating the mesh, from 32 and 64 points, changes that by +0.04 eV. Extrapolating the basis, by runs with harder PAW files and cutoffs of up to 260 eV on a coarser mesh, and by a remainder that is fitted to higher cutoffs in small cells, changes it by −0.02 eV. The numerical error is about ±0.06 eV, mostly from the basis."]}, "run_times": {"this_property": ["G₀W₀@r²SCAN quasiparticle energies with their ground state, 4 runs (8 atoms): from 9 s (4 k-points, 506 bands, 100 eV screening cutoff) to 46 s (32 k-points, 506 bands, 100 eV screening cutoff) on 4 vCPUs (AMD EPYC), summing to 1.8 min.", "G₀W₀@r²SCAN quasiparticle energies with their ground state, 2 runs (8 atoms): 27 s (4 k-points, 1,954 bands, 260 eV screening cutoff) and 29 s (4×4×4 k-mesh, 506 bands, 100 eV screening cutoff) on 16 vCPUs (AMD EPYC).", "r²SCAN+rVV10 single point with band energies (8 atoms, 128 k-points, bands at 11 k-points): 13 s on 4 vCPUs (AMD EPYC).", "r²SCAN single point, 2 runs (8 atoms): 9 s (4×4×4 k-mesh) and 15 s (200 k-points) on 4 vCPUs (AMD EPYC).", "r²SCAN single point with band energies, 2 runs (8 atoms, 128 k-points): 10 s (bands at 3 k-points) and 24 s (bands at 97 k-points) on 4 vCPUs (AMD EPYC).", "r²SCAN+SOC single point with band energies (8 atoms, 75 k-points, with a search for the band edges over many further k-points): 14 s on 16 vCPUs (AMD EPYC).", "Together these used 31 vCPU-minutes."]}}